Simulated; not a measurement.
{"formula": "Sr3FeGe2O9", "space_group": "P-3m1", "property": "magnetic ordering temperature, exchange couplings and magnons", "method": {"name": "r²SCAN linear response, with a classical Monte Carlo", "program": "The DFT code and UppASD 6.0.2", "known_error": "For each of ten metals of 3d elements in our tests, it gave too high an ordering temperature, by a factor of up to two, and for SrFeO₃ by four."}, "notes": ["These values belong to the calculated collinear order, which may well not be the real one, and another order would have others.", "The spins are turned slightly, with all the electrons free to relax, and the energy is mapped on E = −Σ J e·e over pairs of unit vectors, so a positive J favours parallel spins.", "The response is on a k-mesh of 486 points, with 162 empty bands and a smearing of 0.1 eV.", "The response leaves out the U with which the crystal was relaxed.", "The model leaves out anisotropy, which can hold a collinear order against a small gain.", "The Curie–Weiss temperature is much rougher than an ordering temperature, and can have the wrong sign where couplings compete.", "A coupling's neighbours are the number of such pairs that an atom of its first site has, on average.", "The remaining notes are on the crystal's structure and ground state.", "r²SCAN+U can choose the wrong magnetic order, or give one to a crystal that really has none."], "caution": "Some of these results are doubtful; see the notes after them.", "structure": {"cell": {"a": 5.41, "c": 6.653}, "sites": [["Sr", "1a", 0, 0, 0], ["Sr", "2d", "1/3", "2/3", 0.3365], ["Fe", "1b", 0, 0, 0.5], ["Ge", "2d", "1/3", "2/3", 0.8369], ["O", "3e", 0.5, 0, 0], ["O", "6i", 0.1699, 0.8301, 0.6697]], "relaxed_in": "r²SCAN+U (U = 2.5 eV on Fe)", "starting_structure": "a calculated one from the Alexandria database"}, "values": {"curie_temperature_K": null, "mean_field_temperature_K": null, "curie_weiss_temperature_K": 390, "model_keeps_the_order": false, "magnon_bandwidth_meV": null, "mean_spins_with_what_they_induce_μB": {"Fe": 3.98}, "chief_couplings": [{"pair": "Fe–Fe", "distance_Å": 5.41, "neighbours": 6, "J_meV": 17.5}, {"pair": "Fe–Fe", "distance_Å": 6.65, "neighbours": 2, "J_meV": -0.43}, {"pair": "Fe–Fe", "distance_Å": 9.37, "neighbours": 6, "J_meV": -0.47}]}, "ground_state": {"method": "r²SCAN+U", "program": "dft", "energy_above_hull_meV_per_atom": 73, "magnetic_order": "ferromagnetic"}, "notes_on_the_results": {"notes": ["An oxide or a halide without a gap is often a false metal, whose couplings can be far from the real crystal's.", "In this calculation it is a metal.", "All of one atom's couplings add up to: Fe +101 meV. The model fades them out between 7 and 14 Å, and each sum is of the faded ones, though the chief couplings are given whole.", "Cooled in UppASD, the model ends in another collinear order, 0.71 meV per spin below this order. That gain is 1.4% of the cooled state's energy. In that state the Fe–Fe pairs at 6.65 Å that are parallel in this order have a mean cosine of −1.00, and the Fe–Fe pairs at 11.49 Å that are parallel in this order have a mean cosine of −1.00.", "In a classical Monte Carlo (UppASD) the cooled state orders at 213 K, against 396 K in mean field. Since that state isn't the collinear order that was calculated, neither of its temperatures is given as a value. In one direction its order has next to no stiffness, since its layers or chains are hardly coupled or since couplings cancel, and a lone layer or chain of such spins never quite orders. So the Monte Carlo's figure is only an estimate: the temperature at which the order spreads across the finite sample that was simulated, or across one of its layers. Whether and where the real crystal orders would depend on its anisotropy and on quantum fluctuations, which are left out.", "The remaining notes are on the crystal's structure and ground state.", "The ground state's Fermi level lies about 0.4 eV below a gap of about 1.7 eV, with 1 hole between them for every 15 atoms.", "The crystal comes out as a metal with its U, which suits insulators: a U favours moments, and an order of charges or orbitals that would open a gap can be missed."]}, "run_times": {"this_property": ["r²SCAN single point (15 atoms, 100 k-points, spin-polarised, light settings): 16 s on 4 vCPUs (AMD EPYC).", "r²SCAN single point with exchange couplings (15 atoms, 486 k-points, spin-polarised): 3.6 min on 16 vCPUs (AMD EPYC).", "UppASD, classical Heisenberg Monte Carlo temperature scan with the model's ground state (1 spin and 29 couplings per cell, supercells of some thousands of spins): 74 s on 16 vCPUs (AMD EPYC).", "Together these used 78 vCPU-minutes."]}}